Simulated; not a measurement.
{"formula": "Ba2AsSe3Br", "space_group": "Pnma", "property": "point defect", "of": {"defect": "Se on Br's site"}, "method": {"name": "r²SCAN+rVV10 supercell at one k-point, searched from several starting structures in PBEsol, corrected for its size, and set against HSE06's band edges", "program": "VASP 6.6.1, with our DFT code for the band edges and the permittivity, and pydefect 0.10.1 for the correction", "known_error": "This sort of defect wasn't checked systematically, but donors' levels deeper than 0.1 eV were 0.4 eV from measured ones on average, and anion vacancies' 0.6 eV, and localised holes were up to 0.8 eV too deep; formation energies were 0.5 eV off for Schottky and Frenkel pairs, nearly all in halides, and a like calculation of neutral oxygen vacancies was 0.8 eV off."}, "notes": ["Charges from +1 to −1 were calculated, in a supercell of 56 atoms whose images lie 12.3 Å apart. There, at one mean-value k-point, away from Γ, VASP relaxed ten defect structures with PBEsol, and then, with r²SCAN+rVV10, the best at each charge that the defect held. A relaxation stops, often at its first step in the second functional, once it is predicted to gain under 4 meV more in the first or 8 meV in the second, and that gain is counted. One that runs out of steps may have up to 50 meV left. The size correction (after Kumagai and Oba) uses a static permittivity of 9 to 25 by axis.", "The remaining notes are on the crystal's structure and ground state.", "The gap in r²SCAN+rVV10 is typically 20 to 30% too narrow, by our tests."], "caution": "Some of these results are doubtful; see the notes after them.", "values": {"host_band_gap_eV": 2.59, "stable_charges": [0, -1], "further_charges_may_be_stable": true, "transition_levels": [{"charges": "0/-1", "above_valence_band_eV": 0.48, "below_conduction_band_eV": 2.11, "kind": "hole localised at the defect"}], "formation_energy_with_fermi_level_at_valence_band_top_eV": {"+1": 1.61, "0": 0.62, "-1": 1.1}, "formation_energy_with_fermi_level_in_mid_gap_eV": -0.2, "growth_for_these_energies": {"favours_the_defect": "most", "chemical_potentials_from_elements_at_0_K_eV": {"Se": -0.14, "Br": -1.58}, "in_equilibrium_with": ["solid BaSe from the Materials Project", "solid Ba₂As₂Se₅ from the Materials Project", "solid BaSe₃ from the Materials Project"]}, "opposite_growth": {"chemical_potentials_from_elements_at_0_K_eV": {"Se": -0.37, "Br": -1.55}, "in_equilibrium_with": ["elemental As", "solid BaBr₂ from the Materials Project"], "adds_to_formation_energy_eV": 0.27}, "unpaired_electrons": {"0": 1, "-1": 0}, "capture_of_a_carrier": {"charge_before": 0, "captures": "electron", "zero_phonon_line_eV": 2.11, "relaxation_energy_eV": 0.42, "mean_phonon_energy_meV": 16, "huang_rhys_factor": 26.8, "classical_barrier_to_nonradiative_capture_eV": 1.72, "emission_peak_if_radiative_eV": 1.69, "emission_width_at_300_K_eV": 0.35}}, "structure": {"cell": {"a": 12.281, "b": 7.091, "c": 9.993}, "sites": [["Ba", "4c", 0.1291, 0.25, 0.1421], ["Ba", "4c", 0.1592, 0.25, 0.6901], ["As", "4c", 0.4117, 0.25, 0.9715], ["Se", "4c", 0.395, 0.25, 0.2089], ["Se", "8d", 0.209, 0.0017, 0.4175], ["Br", "4c", 0.4479, 0.25, 0.6081]], "relaxed_in": "r²SCAN+rVV10", "starting_structure": "a calculated one from the Open Quantum Materials Database"}, "ground_state": {"method": "r²SCAN+rVV10", "program": "our DFT code", "energy_above_hull_meV_per_atom": 0, "magnetic_order": "none"}, "notes_on_the_results": {"notes": ["Aligned by the mean electrostatic potential, HSE06's valence-band top lies 0.31 eV below r²SCAN+rVV10's, and its conduction-band bottom 0.24 eV above r²SCAN+rVV10's, whose gap is 2.04 eV with the supercell's settings. Unless it is said below, a deep level stays put while those edges move, so its depth changes by that edge's shift.", "At the level (0/−1) the hole is localised on a single Se (one with 5 Ba neighbours). Its energy is taken from the orbital that it empties, in the distorted cell with that orbital filled, since r²SCAN would spread it out, and moves with the valence-band top from r²SCAN to HSE06. It isn't known whether the defect can turn positive, since no starting structure put a second hole into the first one's distortion.", "At a charge of −1, it has 5 Ba at 3.22 to 3.45 Å, 1 As at 3.55 Å and 2 Se at 3.93 to 4.04 Å, where Br had 5 Ba at 3.29 to 3.69 Å, 1 As at 3.66 Å and 2 Se at 3.92 Å. At a charge of 0 the defect has the localised hole. 61% of its orbital is on one Se, with 7% on another Se, 5.8 Å away. The first Se's 5 bonds to Ba, of 3.22 to 3.45 Å, lengthen by between 0.00 and 0.19 Å.", "At a charge of 0 the defect can capture an electron from the conduction-band bottom, which frees 2.11 eV. The atoms then move, by 4.3 amu^½ Å in mass-weighted distance, and give 0.42 eV to phonons, so the emission peaks at 1.69 eV. Of that relaxation, 0.19 eV is the correction for the cell's size, mostly for the ions' polarisation beyond it. The motion and its forces are only those within the cell. By the forces that set off that motion, the phonons' mean energy is 16 meV, and so the Huang–Rhys factor is 27. That makes the band 0.19 eV wide at half its height in the cold, and 0.35 eV at 300 K. The two states' parabolas cross 1.7 eV up, which is the classical barrier to capture without light. Any error in HSE06's gap passes into these energies. Stiff modes rule the phonons' mean energy, so the Huang–Rhys factor is a lower bound. In our tests in GaN, this method's emission peaks were 0.15 to 0.9 eV too low.", "Br₂ is taken as no richer than at 1000 K and 1 bar, and all else is at 0 K. With the Fermi level less than 1.49 eV below the conduction-band bottom its energy is below zero, so it would form until it had pushed the Fermi level back.", "Only the nearest neighbours are listed, so longer bonds may be left out. HSE06 often makes so wide a gap too narrow, by a few tenths of an eV or, in the widest, by over 2 eV, so levels may lie further from one edge or both than is given, and one just inside the true gap may be missed. The edges' error also passes into the formation energies of charged states, and of those with a shallow or localised carrier."]}, "run_times": {"this_property": ["Our DFT code, r²SCAN single point (28 atoms, 12 k-points): 19 s on 4 vCPUs (Intel Xeon).", "Our DFT code, r²SCAN single point (28 atoms, 54 k-points): 11 s on 16 vCPUs (AMD EPYC).", "Our DFT code, r²SCAN single point with band energies, 3 runs (28 atoms): from 14 s (24 k-points, bands at 4 k-points) to 52 s (12 k-points, bands at 49 k-points) on 16 vCPUs (Intel Xeon), summing to 99 s.", "Our DFT code, HSE06 single point with band energies (28 atoms, 12 k-points, bands at 3 k-points): 6.1 min on 32 vCPUs (Intel Xeon).", "Our DFT code, r²SCAN DFPT Γ-point phonons, permittivity and Born charges with their ground state (28 atoms, 24 k-points, 72-point k-mesh for the density and further k-points of its own for the field's response): 9.6 min on 16 vCPUs (Intel Xeon).", "Our DFT code, r²SCAN DFPT Γ-point phonons with their ground state (28 atoms, 72 k-points): 7.7 min on 16 vCPUs (Intel Xeon).", "pydefect, finite-size charge corrections, 17 runs: 2 to 4 s each on 4 vCPUs, summing to 41 s.", "Its runs, timed or not, include those on the perfect crystal, and any on an element, but not those behind its hull of competing phases."]}}